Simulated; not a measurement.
{"material": "amorphous PrYO₃ on Ge", "family": "amorphous insulators on silicon, germanium and other cubic channels", "design": {"channel": "Ge", "host": "Y", "guest": "Pr", "share": 0.5, "nitrogen": 0}, "what": "one cell of amorphous PrYO₃", "formula": "Pr19Y19O57", "method": "Quenched from the melt with the learned potential PET-MAD, which also gave the vibrations, and relaxed with its cell in r²SCAN (our DFT code). The gap with vibrations is from one snapshot, so its difference from the gap at rest is noisy. A gap is at Γ. It passes over one filled level for every 20 anions, and up to as many empty ones that are spread over fewer than ten atoms. The optical permittivity is from r²SCAN in VASP.", "check_against_measurements": {"summary": "This method failed its check, against internal photoemission from one group on 12 channels and photoemission from seven groups on silicon. Between channels, a change in the insulator's conduction edge over the channel's valence edge was 0.68 eV off (root mean square), where 0.5 was allowed and predicting no change gives 0.70. A change of insulator was 0.69 eV off for electrons, against 0.64, and 0.87 for holes, against 0.92. Without silica, both were about twice as far off as predicting no change. Against internal photoemission, the conduction edges of insulators other than silica lay 0.5 eV too low on silicon, on average, and 0.5 eV too high on germanium. Barriers for holes were 0.7 eV too high on average, and Al₂O₃'s and HfO₂'s on silicon 0.9 to 2.3 eV too high. Nine of the alloy channels weren't compared, SiGe among them. The channel's gap, which the barrier for electrons subtracts, is unchecked, as are the density, the permittivity and the bonds.", "properties": {}}, "known_limit": "Where our DFT code holds a lanthanide's 4f shell in the core, it uses pslibrary's PAW files with an added f projector. That projector was set by agreement with VASP, so a repeat in VASP isn't wholly independent.", "caveats": ["The learned potential treated Pr as La. DFT has Pr with its 4f shell in the core, so the edges leave out any 4f levels.", "By our own rule, a cell is partly crystallised if its cations' strongest Bragg peak is over half a perfect crystal's. Glassy ones have 0.15 to 0.4 of it, and some lie between.", "The hybrid's gaps of these glasses can miss those of real films by about 2 eV either way. Silica's is 9.9 eV against a measured 8.9 (Afanas'ev and Stesmans, 2000)."], "quench_ps": 13.8, "partly_crystallised": false, "density_g_cm3": 5.422, "optical_permittivity_zz": 3.814, "gap_ev": {"r2scan": 3.799, "hse06": 4.772, "dielectric_dependent_pbe0": 5.611, "dielectric_dependent_pbe0_with_vibrations": 5.416}, "cations": {"Pr": {"anions_around": 6.316, "median_bond_angstrom": 2.446}, "Y": {"anions_around": 5.632, "median_bond_angstrom": 2.263}}, "largest_force_left_ev_angstrom": 0.056, "structure_from_learned_potential": {"lattice_angstrom": [[11.902, 0.0, 0.0], [0.0, 11.902, 0.0], [0.0, 0.0, 11.902]], "sites_fractional": [["O", 0.6934, 0.2524, 0.8161], ["O", 0.6686, 0.7, 0.493], ["Y", 0.4955, 0.5434, 0.6894], ["Pr", 0.4567, 0.281, 0.5291], ["Pr", 0.4608, 0.978, 0.3626], ["O", 0.992, 0.8531, 0.3261], ["Y", 0.9721, 0.237, 0.5641], ["O", 0.7802, 0.2881, 0.1922], ["Pr", 0.7399, 0.0799, 0.4745], ["Y", 0.9823, 0.4954, 0.4772], ["Y", 0.9466, 0.7695, 0.1669], ["Pr", 0.8248, 0.7925, 0.4307], ["O", 0.112, 0.1311, 0.61], ["O", 0.1498, 0.8451, 0.5588], ["Pr", 0.9595, 0.524, 0.9057], ["Y", 0.7234, 0.7016, 0.9007], ["Y", 0.212, 0.2716, 0.6714], ["O", 0.3016, 0.8121, 0.0515], ["O", 0.9492, 0.3597, 0.0186], ["O", 0.2753, 0.9156, 0.3068], ["O", 0.4035, 0.5829, 0.1918], ["Y", 0.4597, 0.0296, 0.7069], ["Pr", 0.4986, 0.2838, 0.8383], ["O", 0.4634, 0.0868, 0.8914], ["O", 0.3492, 0.3649, 0.386], ["Pr", 0.5487, 0.6177, 0.3658], ["O", 0.9533, 0.4444, 0.2956], ["O", 0.1067, 0.3745, 0.5461], ["Y", 0.1223, 0.7383, 0.4035], ["O", 0.8675, 0.3932, 0.5828], ["O", 0.0261, 0.1129, 0.065], ["Pr", 0.1336, 0.2776, 0.0074], ["Pr", 0.1554, 0.0238, 0.459], ["Y", 0.1568, 0.7117, 0.0107], ["Y", 0.6237, 0.8125, 0.6334], ["O", 0.1357, 0.5536, 0.3869], ["Pr", 0.455, 0.8673, 0.9297], ["O", 0.6061, 0.117, 0.629], ["O", 0.9759, 0.6061, 0.0868], ["Y", 0.3349, 0.7467, 0.2302], ["Y", 0.2893, 0.5089, 0.488], ["Pr", 0.5141, 0.5338, 0.0538], ["Y", 0.4626, 0.1287, 0.0707], ["O", 0.1461, 0.3478, 0.8235], ["O", 0.647, 0.2668, 0.4555], ["O", 0.1505, 0.3332, 0.1955], ["O", 0.2823, 0.1533, 0.0935], ["O", 0.6094, 0.9205, 0.7874], ["O", 0.3316, 0.6326, 0.6734], ["O", 0.1463, 0.7035, 0.2071], ["O", 0.311, 0.6975, 0.4285], ["O", 0.6774, 0.9577, 0.3374], ["O", 0.5609, 0.2923, 0.0461], ["Y", 0.3209, 0.7954, 0.6037], ["Pr", 0.6063, 0.303, 0.2664], ["O", 0.4357, 0.4812, 0.87], ["O", 0.8751, 0.6685, 0.8035], ["Y", 0.7467, 0.0468, 0.7672], ["O", 0.4795, 0.5157, 0.5062], ["O", 0.7737, 0.91, 0.5863], ["O", 0.5581, 0.3743, 0.6782], ["O", 0.9063, 0.9355, 0.8014], ["Y", 0.9202, 0.9741, 0.9745], ["O", 0.6075, 0.6745, 0.7564], ["O", 0.3774, 0.1941, 0.6957], ["O", 0.4731, 0.8979, 0.5549], ["O", 0.5039, 0.7944, 0.2873], ["O", 0.9183, 0.1584, 0.4119], ["O", 0.8149, 0.8322, 0.0421], ["O", 0.4664, 0.1639, 0.2576], ["O", 0.9711, 0.6791, 0.5146], ["O", 0.625, 0.4923, 0.2242], ["O", 0.0549, 0.8634, 0.0455], ["O", 0.1329, 0.1179, 0.2915], ["Pr", 0.1756, 0.9904, 0.1452], ["Pr", 0.2478, 0.52, 0.8143], ["O", 0.1764, 0.5188, 0.0112], ["O", 0.3294, 0.1197, 0.4466], ["O", 0.575, 0.7222, 0.0188], ["Pr", 0.6546, 0.851, 0.167], ["O", 0.3229, 0.4137, 0.6479], ["Pr", 0.8129, 0.5091, 0.1714], ["Pr", 0.9918, 0.7863, 0.7113], ["Y", 0.7187, 0.3039, 0.6385], ["Pr", 0.971, 0.2367, 0.2441], ["O", 0.7564, 0.5351, 0.9791], ["O", 0.5083, 0.9596, 0.1048], ["O", 0.3544, 0.885, 0.7631], ["O", 0.8333, 0.1557, 0.6431], ["Pr", 0.7694, 0.2655, 0.9915], ["O", 0.7775, 0.0823, 0.9529], ["O", 0.7918, 0.6997, 0.2527], ["Y", 0.2859, 0.2284, 0.2854], ["Y", 0.1133, 0.5127, 0.2038], ["O", 0.1067, 0.6702, 0.8342]]}, "structure_after_r2scan": {"lattice_angstrom": [[12.098, 0.155, 0.263], [0.155, 11.823, -0.339], [0.263, -0.339, 11.319]], "sites_fractional": [["O", 0.6723, 0.2394, 0.8097], ["O", 0.6599, 0.6928, 0.5337], ["Y", 0.5487, 0.5832, 0.6562], ["Pr", 0.4639, 0.2991, 0.5412], ["Pr", 0.4256, 0.0082, 0.38], ["O", 0.9984, 0.8397, 0.3553], ["Y", 0.9527, 0.2145, 0.5538], ["O", 0.7817, 0.2897, 0.1908], ["Pr", 0.721, 0.0782, 0.434], ["Y", 0.0036, 0.4711, 0.4762], ["Y", 0.9137, 0.7925, 0.1847], ["Pr", 0.8311, 0.7821, 0.4556], ["O", 0.0808, 0.1208, 0.6291], ["O", 0.1385, 0.8337, 0.5745], ["Pr", 0.9923, 0.5003, 0.8924], ["Y", 0.7383, 0.6933, 0.9198], ["Y", 0.2013, 0.2584, 0.6321], ["O", 0.3023, 0.8042, 0.0518], ["O", 0.9468, 0.3619, 0.0217], ["O", 0.2489, 0.9008, 0.3243], ["O", 0.4222, 0.5829, 0.2384], ["Y", 0.4215, 0.046, 0.6898], ["Pr", 0.4863, 0.3007, 0.8612], ["O", 0.3456, 0.1993, 0.971], ["O", 0.3985, 0.3277, 0.3476], ["Pr", 0.5852, 0.65, 0.3502], ["O", 0.9593, 0.4349, 0.295], ["O", 0.0998, 0.3069, 0.476], ["Y", 0.128, 0.7177, 0.4074], ["O", 0.8885, 0.3879, 0.6073], ["O", 0.058, 0.111, 0.037], ["Pr", 0.1644, 0.2687, 0.9753], ["Pr", 0.1146, 0.9982, 0.4565], ["Y", 0.1505, 0.7073, 0.0197], ["Y", 0.6015, 0.8464, 0.6366], ["O", 0.1545, 0.5261, 0.3803], ["Pr", 0.4543, 0.8309, 0.9098], ["O", 0.525, 0.1031, 0.5324], ["O", 0.973, 0.6204, 0.0914], ["Y", 0.3437, 0.7518, 0.2365], ["Y", 0.338, 0.5115, 0.4127], ["Pr", 0.533, 0.5326, 0.0643], ["Y", 0.4641, 0.1379, 0.0975], ["O", 0.1332, 0.3642, 0.7932], ["O", 0.6577, 0.2859, 0.4699], ["O", 0.1548, 0.3188, 0.178], ["O", 0.3341, 0.1016, 0.2194], ["O", 0.5719, 0.9877, 0.7715], ["O", 0.3901, 0.6581, 0.7128], ["O", 0.1725, 0.678, 0.2091], ["O", 0.3089, 0.6966, 0.4401], ["O", 0.7753, 0.9116, 0.3054], ["O", 0.5644, 0.2985, 0.0594], ["Y", 0.3082, 0.7915, 0.6225], ["Pr", 0.6065, 0.3124, 0.2781], ["O", 0.4211, 0.48, 0.908], ["O", 0.8855, 0.6414, 0.8124], ["Y", 0.7458, 0.0515, 0.7649], ["O", 0.5064, 0.5202, 0.4794], ["O", 0.7438, 0.9301, 0.5767], ["O", 0.559, 0.4066, 0.6921], ["O", 0.9007, 0.9221, 0.7892], ["Y", 0.9313, 0.9773, 0.9655], ["O", 0.6122, 0.7284, 0.786], ["O", 0.3688, 0.2268, 0.7135], ["O", 0.4432, 0.8916, 0.5572], ["O", 0.5056, 0.8286, 0.2896], ["O", 0.8983, 0.1459, 0.3898], ["O", 0.8069, 0.8403, 0.0381], ["O", 0.5785, 0.0934, 0.2586], ["O", 0.9789, 0.6586, 0.5257], ["O", 0.6397, 0.4937, 0.2301], ["O", 0.0469, 0.8624, 0.0636], ["O", 0.1105, 0.1043, 0.2886], ["Pr", 0.19, 0.9902, 0.1387], ["Pr", 0.2737, 0.5149, 0.7886], ["O", 0.1665, 0.5069, 0.9959], ["O", 0.2827, 0.1312, 0.4843], ["O", 0.5799, 0.7224, 0.0433], ["Pr", 0.6401, 0.9002, 0.1576], ["O", 0.2967, 0.4229, 0.5902], ["Pr", 0.8246, 0.5028, 0.172], ["Pr", 0.0016, 0.7605, 0.7147], ["Y", 0.7224, 0.3252, 0.6445], ["Pr", 0.9694, 0.2313, 0.2203], ["O", 0.7308, 0.5146, 0.9824], ["O", 0.5115, 0.9737, 0.031], ["O", 0.3355, 0.9113, 0.7772], ["O", 0.7954, 0.1549, 0.6214], ["Pr", 0.7624, 0.2834, 0.9869], ["O", 0.7988, 0.0954, 0.9498], ["O", 0.7899, 0.6763, 0.2836], ["Y", 0.2371, 0.2371, 0.3279], ["Y", 0.1081, 0.5011, 0.1885], ["O", 0.1327, 0.6632, 0.8198]]}, "run_times": ["r²SCAN and HSE06 on the channel's crystal in our DFT code (8 atoms): 44 s on 16 vCPUs (Intel Xeon).", "melt, quench and vibrations of the glass with PET-MAD, 6 runs (95 atoms): 1,879 to 1,915 s each on 4 vCPUs (AMD EPYC).", "r²SCAN relaxation of the glass in our DFT code, 6 runs (95 atoms): 164 to 748 s each on 16 vCPUs (AMD EPYC, Intel Xeon).", "levels of the glass in our DFT code, once with HSE06 and twice with dielectric-dependent PBE0, 6 runs (95 atoms): 259 to 414 s each on 16 vCPUs (AMD EPYC).", "melt and quench of the insulator on the channel with PET-MAD, 10 runs (219 atoms): 438 to 1,446 s each on 16 vCPUs (AMD EPYC, Intel Xeon).", "r²SCAN relaxation of the stack in our DFT code, 10 runs (219 atoms): 310 to 546 s each on 16 vCPUs (AMD EPYC, Intel Xeon)."]}